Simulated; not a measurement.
{"material": "amorphous SiO₂/largely crystalline HfO₂ with an oxide layer of 50% Ge and 50% In", "family": "dipole layers between amorphous silica and largely crystalline hafnia", "design": {"dopant": "In", "codopant": "Ge", "share": 50}, "added_cations_1e14_per_cm2": {"Ge": 3.63, "In": 3.63}, "method": "Learned potentials made this structure. NEP89 quenched the two films, and PET-MAD relaxed them, and then, with every mass set to 25 u, melted the middle of the stack at 5000 K, held it at 3200 K for 4.5 ps, cooled it to 1400 K in 9 ps and then to 100 K, and relaxed it. r²SCAN at 500 eV (PAW, Γ point, dipole correction) then relaxed it for up to 12 steps, towards 0.12 eV/Å. Atoms tagged 0 stayed where the potentials put them, and those tagged 2 moved as one body. The undoped stacks' and crystalline oxides' values were calculated beforehand in the DFT code, with the same PAW files. A threshold shift is the vacuum step of a blank, which is the same stack with a layer of HfO₂, less this stack's.", "check_against_measurements": "This method missed its check: for six elements, differences between mean shifts were 0.32 V off, where 0.25 was allowed and predicting no change gives 0.44. That supports a large change's direction, and not its size. The other quantities are unchecked. No measured shift was compared for Ge. No measured shift was compared for In.", "limits": "There is no silicon channel, gate metal or fixed charge, and the layer was put at the interface by hand. The potentials have no explicit long-range electrostatics. PET-MAD's energies favour large dipoles more than r²SCAN's do, so it probably exaggerates differences between layers. The slab's free faces can set its gap. The melt's height is fixed by an assumed volume for each oxide, which the added thickness mostly repeats.", "note": "This is one small glass. Its step scatters from glass to glass by 0.6 to 1.2 V, depending on the layer, so only the mean of many is a prediction. A state's shares are as the DFT code divides it among the atoms, and another division would give other shares.", "zero_of_the_shifts": "The blank only adds HfO₂ to HfO₂, which should shift nothing, yet its vacuum step lies 0.26 ± 0.05 V from that of the stack with no layer, for an unknown cause. So the zero of these shifts is unsure by about that much, and those from the blank were mostly more negative than the measured ones. This layer's mean shift is negative from the blank and positive from the stack with no layer, so the calculation doesn't show which way it moves a threshold.", "threshold_shift_of_all_cells_V": {"mean": -0.031, "standard_error": 0.067, "cells": 126, "mean_from_the_stack_with_no_layer": 0.234}, "r2SCAN": {"vacuum_step_hafnia_less_silica_eV": -1.369, "slab_gap_eV": 3.511, "highest_filled_state_shares": {"O": 0.95, "Si": 0.0, "Hf": 0.05, "Ge": 0.0, "In": 0.0}, "lowest_empty_state_shares": {"O": 0.55, "Si": 0.02, "Hf": 0.08, "Ge": 0.03, "In": 0.34}, "threshold_shift_V": -0.239, "largest_force_left_eV_per_angstrom": 0.113, "dopants": {"Ge": {"effective_coordination_number": 4.22, "oxygen_bond_angstrom": 1.768, "share_of_its_oxygens_on_Si": 0.29, "share_of_its_oxygens_on_Hf": 0.65}, "In": {"effective_coordination_number": 4.9, "oxygen_bond_angstrom": 2.146, "share_of_its_oxygens_on_Si": 0.17, "share_of_its_oxygens_on_Hf": 0.83}}, "Si_O_Si_bridges": 43, "oxygens_on_one_Si": 10, "O_O_bonds": 0}, "structure_from_the_learned_potentials": {"cell_angstrom": [10.5, 10.5, 29.0], "elements": "O O O Si O Si O Si O O O Si Si O Si O Si O O Si O O O Si Si O O O Si Si O Si O Si O Si O Si O Si O O Si O Si O O O O Si O O O O O O O O O O Si O Si O Si O O O O O Si O Hf Hf O Hf O O O O O O Hf O Hf Hf O Hf O Hf O O O O O Hf Hf Hf O O Hf O Hf O O O O Hf Hf O O O Hf O O O Hf O O Hf O O O Hf O O O O O O Hf O Hf O O O Hf O O Hf O O Hf O O Ge O In Ge O O O O O In O Ge O In In O O O Ge O O", "tags": "1110100110100011111010010000001110010101011001001011010100111100100011102221121221221211112211121112121211212121221211222122212121112122121212211111111111111111111111", "positions_angstrom": [[2.696, 5.955, 10.093], [4.832, 9.257, 14.421], [4.748, 0.726, 10.042], [3.048, 6.274, 8.531], [5.546, 5.382, 9.551], [3.704, 4.766, 6.066], [3.866, 1.414, 7.576], [4.694, 8.098, 13.259], [2.005, 10.499, 12.703], [5.513, 8.206, 5.451], [6.787, 5.629, 11.788], [8.765, 9.824, 6.384], [5.03, 0.634, 8.393], [2.208, 0.648, 5.627], [2.192, 9.208, 11.706], [6.212, 8.068, 12.664], [5.594, 6.946, 9.059], [8.63, 7.618, 11.562], [8.321, 1.477, 9.938], [8.962, 6.721, 6.575], [3.962, 1.756, 12.382], [8.94, 5.704, 7.855], [10.147, 10.12, 5.539], [1.792, 5.121, 11.147], [7.987, 1.631, 8.37], [7.657, 6.452, 5.604], [0.04, 3.918, 9.012], [5.44, 9.821, 7.501], [5.764, 9.775, 5.894], [8.961, 4.293, 8.651], [3.617, 8.541, 12.108], [7.056, 7.237, 11.577], [1.34, 1.525, 9.012], [3.611, 1.467, 5.976], [2.461, 5.691, 5.463], [2.751, 1.272, 13.349], [8.666, 0.412, 7.573], [7.647, 0.948, 13.315], [1.766, 6.825, 7.71], [1.1, 10.408, 9.174], [6.324, 6.992, 7.648], [7.972, 4.344, 9.926], [5.238, 1.638, 11.353], [6.371, 1.542, 8.443], [6.106, 6.777, 6.043], [8.896, 0.476, 12.352], [8.414, 3.063, 7.721], [5.112, 5.533, 5.64], [2.203, 9.675, 10.132], [1.471, 6.856, 6.101], [6.451, 7.748, 10.147], [10.225, 10.235, 10.055], [4.819, 0.511, 5.299], [0.278, 5.732, 10.981], [8.879, 8.308, 6.98], [5.761, 3.16, 10.98], [3.632, 4.993, 7.686], [3.628, 3.132, 5.653], [0.928, 8.252, 11.992], [10.459, 2.161, 11.115], [9.463, 0.9, 10.916], [2.111, 5.142, 12.753], [1.202, 9.896, 6.046], [1.726, 8.403, 5.566], [6.496, 4.553, 10.584], [1.096, 9.805, 7.65], [4.09, 7.516, 8.729], [7.354, 10.024, 5.567], [7.848, 2.393, 14.024], [2.002, 3.594, 10.632], [0.826, 2.789, 9.9], [10.402, 6.494, 5.833], [4.176, 9.448, 23.267], [9.433, 9.444, 23.279], [5.322, 0.695, 23.701], [3.369, 9.414, 19.688], [5.236, 9.48, 18.919], [0.396, 2.443, 21.882], [10.4, 9.797, 18.169], [5.648, 5.947, 21.882], [5.319, 4.198, 23.696], [5.048, 8.127, 16.597], [4.172, 5.945, 23.266], [8.178, 2.444, 21.696], [3.614, 9.537, 16.109], [1.514, 0.695, 22.164], [4.246, 7.481, 19.775], [9.242, 6.383, 15.332], [6.509, 2.312, 18.298], [8.386, 5.967, 19.604], [0.399, 9.445, 21.884], [8.174, 5.947, 21.695], [7.092, 0.572, 19.859], [1.727, 4.198, 20.061], [6.93, 5.867, 18.169], [1.508, 7.694, 22.16], [6.76, 8.966, 15.657], [2.938, 2.617, 19.521], [4.26, 1.015, 19.659], [2.882, 0.7, 23.64], [0.926, 7.942, 17.84], [0.076, 7.69, 23.694], [2.895, 5.871, 19.508], [5.318, 7.696, 23.697], [4.254, 4.275, 19.874], [2.518, 9.624, 17.877], [8.137, 0.696, 23.657], [0.165, 4.08, 17.507], [4.173, 2.445, 23.269], [1.804, 0.645, 20.01], [2.921, 5.942, 21.677], [5.97, 3.762, 16.238], [1.51, 4.193, 22.162], [2.927, 9.456, 21.679], [9.597, 1.023, 19.875], [5.654, 9.448, 21.887], [5.594, 4.22, 18.351], [2.44, 7.867, 16.143], [2.879, 4.197, 23.635], [9.43, 2.441, 23.279], [0.394, 5.942, 21.879], [7.029, 4.149, 20.028], [8.133, 7.696, 23.652], [6.764, 4.196, 22.178], [0.075, 4.192, 23.696], [1.808, 7.794, 19.855], [2.926, 2.443, 21.678], [5.113, 0.503, 16.853], [2.879, 7.697, 23.629], [1.366, 5.806, 17.993], [5.775, 7.558, 18.444], [9.518, 4.296, 19.223], [9.428, 5.942, 23.278], [1.206, 2.29, 18.122], [8.132, 4.195, 23.652], [8.182, 9.453, 21.696], [8.256, 2.502, 19.447], [0.08, 0.692, 23.699], [7.107, 7.667, 20.062], [6.768, 0.697, 22.181], [9.634, 7.43, 19.094], [5.653, 2.446, 21.888], [6.763, 7.696, 22.179], [10.196, 7.649, 16.358], [3.856, 3.035, 17.791], [1.901, 4.112, 14.181], [4.312, 5.868, 17.807], [3.762, 6.22, 15.8], [10.2, 7.014, 12.016], [9.133, 2.395, 17.518], [7.362, 8.964, 17.572], [4.314, 6.708, 13.93], [8.974, 4.763, 16.484], [6.38, 0.944, 12.269], [7.874, 2.996, 15.954], [0.752, 4.423, 15.467], [5.69, 0.696, 18.637], [1.703, 2.479, 13.591], [4.385, 2.434, 15.903], [8.518, 9.342, 19.406], [7.533, 7.284, 15.13], [7.51, 10.378, 14.525], [10.028, 6.312, 13.572], [0.466, 0.81, 18.828], [3.419, 4.202, 15.092], [3.264, 0.893, 14.905]]}, "structure_after_r2SCAN": {"cell_angstrom": [10.5, 10.5, 29.0], "elements": "O O O Si O Si O Si O O O Si Si O Si O Si O O Si O O O Si Si O O O Si Si O Si O Si O Si O Si O Si O O Si O Si O O O O Si O O O O O O O O O O Si O Si O Si O O O O O Si O Hf Hf O Hf O O O O O O Hf O Hf Hf O Hf O Hf O O O O O Hf Hf Hf O O Hf O Hf O O O O Hf Hf O O O Hf O O O Hf O O Hf O O O Hf O O O O O O Hf O Hf O O O Hf O O Hf O O Hf O O Ge O In Ge O O O O O In O Ge O In In O O O Ge O O", "tags": "1110100110100011111010010000001110010101011001001011010100111100100011102221121221221211112211121112121211212121221211222122212121112122121212211111111111111111111111", "positions_angstrom": [[2.708, 5.978, 10.087], [4.837, 9.389, 14.17], [4.744, 0.75, 10.032], [3.048, 6.274, 8.531], [5.549, 5.423, 9.566], [3.704, 4.766, 6.066], [3.866, 1.414, 7.576], [4.803, 8.184, 13.056], [2.068, 10.462, 12.579], [5.513, 8.206, 5.451], [6.853, 5.734, 11.746], [8.765, 9.824, 6.384], [5.03, 0.634, 8.393], [2.208, 0.648, 5.627], [2.264, 9.175, 11.585], [6.336, 8.235, 12.52], [5.593, 6.97, 9.046], [8.719, 7.695, 11.403], [8.35, 1.487, 9.927], [8.962, 6.721, 6.575], [3.998, 1.807, 12.328], [8.94, 5.704, 7.855], [10.147, 10.12, 5.539], [1.781, 5.133, 11.089], [7.987, 1.631, 8.37], [7.657, 6.452, 5.604], [0.04, 3.918, 9.012], [5.44, 9.821, 7.501], [5.764, 9.775, 5.894], [8.961, 4.293, 8.651], [3.718, 8.544, 11.894], [7.146, 7.329, 11.469], [1.368, 1.535, 8.982], [3.611, 1.467, 5.976], [2.461, 5.691, 5.463], [2.748, 1.274, 13.2], [8.666, 0.412, 7.573], [7.72, 1.134, 13.183], [1.766, 6.825, 7.71], [1.124, 10.423, 9.143], [6.324, 6.992, 7.648], [7.984, 4.354, 9.929], [5.263, 1.702, 11.296], [6.371, 1.542, 8.443], [6.106, 6.777, 6.043], [8.938, 0.463, 12.312], [8.414, 3.063, 7.721], [5.112, 5.533, 5.64], [2.25, 9.659, 10.029], [1.471, 6.856, 6.101], [6.495, 7.81, 10.058], [10.266, 10.233, 10.034], [4.819, 0.511, 5.299], [0.269, 5.728, 10.892], [8.879, 8.308, 6.98], [5.764, 3.233, 10.964], [3.632, 4.993, 7.686], [3.628, 3.132, 5.653], [1.03, 8.198, 11.933], [10.498, 2.154, 11.084], [9.503, 0.898, 10.879], [2.062, 5.196, 12.694], [1.202, 9.896, 6.046], [1.726, 8.403, 5.566], [6.521, 4.617, 10.586], [1.096, 9.805, 7.65], [4.09, 7.516, 8.729], [7.354, 10.024, 5.567], [8.017, 2.645, 13.687], [2.025, 3.61, 10.586], [0.848, 2.793, 9.868], [10.402, 6.494, 5.833], [4.197, 9.537, 22.944], [9.454, 9.532, 22.956], [5.343, 0.784, 23.378], [3.365, 9.501, 19.381], [5.244, 9.559, 18.681], [0.417, 2.532, 21.559], [10.402, 9.88, 17.899], [5.669, 6.036, 21.559], [5.34, 4.287, 23.373], [5.03, 8.264, 16.359], [4.193, 6.034, 22.943], [8.199, 2.532, 21.373], [3.56, 9.58, 15.828], [1.534, 0.784, 21.841], [4.252, 7.559, 19.471], [9.113, 6.629, 15.166], [6.515, 2.387, 18.013], [8.392, 6.042, 19.281], [0.42, 9.534, 21.561], [8.195, 6.036, 21.372], [7.104, 0.667, 19.586], [1.72, 4.284, 19.696], [6.936, 5.963, 17.846], [1.529, 7.783, 21.837], [6.703, 9.255, 15.494], [2.963, 2.694, 19.192], [4.262, 1.1, 19.328], [2.903, 0.789, 23.316], [0.922, 8.031, 17.523], [0.096, 7.778, 23.371], [2.911, 5.963, 19.19], [5.339, 7.784, 23.374], [4.257, 4.358, 19.554], [2.493, 9.676, 17.575], [8.158, 0.784, 23.334], [0.233, 4.171, 17.299], [4.194, 2.534, 22.946], [1.816, 0.708, 19.705], [2.942, 6.03, 21.354], [6.05, 3.846, 15.943], [1.531, 4.282, 21.839], [2.948, 9.545, 21.356], [9.61, 1.124, 19.577], [5.674, 9.537, 21.564], [5.614, 4.304, 18.041], [2.446, 7.905, 15.793], [2.9, 4.285, 23.312], [9.451, 2.53, 22.956], [0.414, 6.031, 21.556], [7.022, 4.249, 19.708], [8.154, 7.785, 23.329], [6.785, 4.285, 21.855], [0.096, 4.281, 23.373], [1.815, 7.884, 19.558], [2.947, 2.532, 21.355], [5.202, 0.53, 16.552], [2.9, 7.786, 23.306], [1.393, 5.941, 17.68], [5.78, 7.65, 18.159], [9.519, 4.371, 18.997], [9.449, 6.03, 22.955], [1.229, 2.349, 17.834], [8.153, 4.283, 23.329], [8.203, 9.542, 21.373], [8.269, 2.601, 19.144], [0.101, 0.781, 23.376], [7.132, 7.749, 19.754], [6.789, 0.785, 21.858], [9.643, 7.486, 18.734], [5.674, 2.534, 21.565], [6.784, 7.785, 21.856], [10.21, 7.902, 16.011], [3.889, 3.104, 17.472], [1.928, 4.047, 14.021], [4.324, 5.946, 17.494], [3.774, 6.252, 15.494], [10.242, 7.029, 11.917], [9.156, 2.532, 17.235], [7.366, 9.11, 17.364], [4.48, 6.771, 13.704], [9.056, 4.971, 16.285], [6.433, 1.028, 12.182], [7.993, 3.183, 15.639], [0.851, 4.25, 15.359], [5.723, 0.762, 18.351], [1.668, 2.46, 13.355], [4.501, 2.466, 15.622], [8.551, 9.441, 19.13], [7.454, 7.572, 14.922], [7.514, 10.748, 14.52], [9.958, 6.332, 13.461], [0.477, 0.891, 18.534], [3.499, 4.21, 14.809], [3.224, 0.953, 14.763]]}, "run_times": ["melt and quench of 2 cells with the learned potential PET-MAD, 64 runs (166 atoms): 2,093 to 8,731 s each on 4 vCPUs (AMD EPYC, Intel Xeon).", "r²SCAN relaxation, 128 runs (166 atoms): 123 to 1,197 s each on 16 vCPUs (AMD EPYC, Intel Xeon).", "HSE06 single point, 4 runs (166 atoms): 577 to 977 s each on 16 vCPUs (AMD EPYC, Intel Xeon)."]}